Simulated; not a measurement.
{"series": "Wet etching by water, with 3 further water molecules: Si–GeH₃, with H or GeH₃ on the centre", "what_changes": "the number of GeH₃ groups on the centre", "about": "These values are gathered from the members' own records, and the series may have further members that aren't given here. A pair of members is compared in the methods that have both. The methods disagree on it if two put it in opposite orders, each by more than any stated margin, and it's otherwise too close to tell if one is within that margin. Signs are counted likewise. A percentage is null where the mean size is within the margin. Agreement between methods doesn't show that they're right.", "quantities": [{"quantity": "the free-energy barrier at 25 °C, in kJ/mol, as the largest rise from the separate reactants, their complex or an intermediate", "methods_and_checks": ["Each cluster is a free molecule, whose name gives the bond that breaks after a dash, or as atoms 1 and 2 of its SMILES, and one step's rate isn't a film's etch rate. The functionals' values are def2-TZVPD single points by PySCF 2.15.1, in SMD water unless another continuum is named, on B3LYP-D4's structures, which a learned potential proposed, and with B3LYP-D4's vibrations. Any CCSD(T) is Psi4 1.11's DLPNO, with MP2's correction to the basis limit and ωB97M-V's solvation. The separate reactants are the cluster alone, and the etchant with its waters, each at 1 mol/L but for water, which is pure. Every method's barrier is along the path whose top is the lowest found by ωB97M-V, though it may start from a minimum beside that path, and every method's highest free energy is on that same path, which needn't be the lowest by the other methods. These calculations missed their check against measurements. ωB97M-V's barriers are 13 kJ/mol (17%) off on average for molecules in water, and order 49 of 53 clearly different pairs rightly, but its differences are about as far off as the measured ones are large. Against films' etch rates it's 27 kJ/mol (30%) off for Si, Ge and their compounds, and 44 (54%) too low for metals' oxides. It orders only 24 of 35 clear pairs of films rightly, and wrongly makes nitride faster than silica in dilute HF, and Ge slower than Si in H₂O₂."], "members": [{"member": "SiH₃–GeH₃", "note": "Direct.", "ωB97M-V": 107.8, "PBE0-D3(BJ)": 100.8, "r²SCAN-D4": 96.5, "LC-ωPBE-D3(BJ)": 117.9, "CCSD(T)": 121.2, "ωB97M-V in C-PCM": 116.7}, {"member": "SiH₂(GeH₃)–GeH₃", "note": "Associative.", "ωB97M-V": 115.2, "PBE0-D3(BJ)": 113.0, "r²SCAN-D4": 108.4, "LC-ωPBE-D3(BJ)": 126.6, "CCSD(T)": 131.0, "ωB97M-V in C-PCM": 130.0}, {"member": "SiH(GeH₃)₂–GeH₃", "note": "Associative.", "ωB97M-V": 119.6, "PBE0-D3(BJ)": 120.0, "r²SCAN-D4": 115.6, "LC-ωPBE-D3(BJ)": 133.0, "ωB97M-V in C-PCM": 132.9}, {"member": "Si(GeH₃)₃–GeH₃", "note": "Direct. Its record lists a doubt.", "ωB97M-V": 136.5, "PBE0-D3(BJ)": 144.9, "r²SCAN-D4": 140.2, "LC-ωPBE-D3(BJ)": 155.2, "ωB97M-V in C-PCM": 164.9}], "agreement": {"margin": 4.0, "all methods": {"on_each_member's_sign": {"agree": 4, "disagree": 0}, "on_each_pair's_order": {"agree": 5, "disagree": 0, "too_close_to_tell": 1}}, "PBE0-D3(BJ) against ωB97M-V": {"on_each_member's_sign": {"agree": 4, "disagree": 0}, "on_each_pair's_order": {"agree": 6, "disagree": 0}, "mean_difference": -0.1, "mean_absolute_difference_as_percent_of_the_mean_size": 3.8, "mean_absolute_difference_in_changes_between_members_as_percent_of_their_mean_size": 53.9}, "r²SCAN-D4 against ωB97M-V": {"on_each_member's_sign": {"agree": 4, "disagree": 0}, "on_each_pair's_order": {"agree": 6, "disagree": 0}, "mean_difference": -4.6, "mean_absolute_difference_as_percent_of_the_mean_size": 5.4, "mean_absolute_difference_in_changes_between_members_as_percent_of_their_mean_size": 52.8}, "LC-ωPBE-D3(BJ) against ωB97M-V": {"on_each_member's_sign": {"agree": 4, "disagree": 0}, "on_each_pair's_order": {"agree": 6, "disagree": 0}, "mean_difference": 13.4, "mean_absolute_difference_as_percent_of_the_mean_size": 11.2, "mean_absolute_difference_in_changes_between_members_as_percent_of_their_mean_size": 30.7}, "ωB97M-V in C-PCM against ωB97M-V": {"on_each_member's_sign": {"agree": 4, "disagree": 0}, "on_each_pair's_order": {"agree": 5, "disagree": 0, "too_close_to_tell": 1}, "mean_difference": 16.4, "mean_absolute_difference_as_percent_of_the_mean_size": 13.7, "mean_absolute_difference_in_changes_between_members_as_percent_of_their_mean_size": 66.3}, "CCSD(T) against ωB97M-V": {"on_each_member's_sign": {"agree": 2, "disagree": 0}, "on_each_pair's_order": {"agree": 1, "disagree": 0}, "mean_difference": 14.6, "mean_absolute_difference_as_percent_of_the_mean_size": 13.1, "mean_absolute_difference_in_changes_between_members_as_percent_of_their_mean_size": 32.4}}}, {"quantity": "the path's highest free energy above the separate reactants at 25 °C, in kJ/mol", "methods_and_checks": ["Each cluster is a free molecule, whose name gives the bond that breaks after a dash, or as atoms 1 and 2 of its SMILES, and one step's rate isn't a film's etch rate. The functionals' values are def2-TZVPD single points by PySCF 2.15.1, in SMD water unless another continuum is named, on B3LYP-D4's structures, which a learned potential proposed, and with B3LYP-D4's vibrations. Any CCSD(T) is Psi4 1.11's DLPNO, with MP2's correction to the basis limit and ωB97M-V's solvation. The separate reactants are the cluster alone, and the etchant with its waters, each at 1 mol/L but for water, which is pure. Every method's barrier is along the path whose top is the lowest found by ωB97M-V, though it may start from a minimum beside that path, and every method's highest free energy is on that same path, which needn't be the lowest by the other methods. These calculations missed their check against measurements. ωB97M-V's barriers are 13 kJ/mol (17%) off on average for molecules in water, and order 49 of 53 clearly different pairs rightly, but its differences are about as far off as the measured ones are large. Against films' etch rates it's 27 kJ/mol (30%) off for Si, Ge and their compounds, and 44 (54%) too low for metals' oxides. It orders only 24 of 35 clear pairs of films rightly, and wrongly makes nitride faster than silica in dilute HF, and Ge slower than Si in H₂O₂."], "members": [{"member": "SiH₃–GeH₃", "ωB97M-V": 107.8, "PBE0-D3(BJ)": 100.8, "r²SCAN-D4": 96.5, "LC-ωPBE-D3(BJ)": 117.9, "CCSD(T)": 121.2, "ωB97M-V in C-PCM": 116.7}, {"member": "SiH₂(GeH₃)–GeH₃", "ωB97M-V": 115.2, "PBE0-D3(BJ)": 113.0, "r²SCAN-D4": 108.4, "LC-ωPBE-D3(BJ)": 126.6, "CCSD(T)": 131.0, "ωB97M-V in C-PCM": 130.0}, {"member": "SiH(GeH₃)₂–GeH₃", "ωB97M-V": 119.6, "PBE0-D3(BJ)": 120.0, "r²SCAN-D4": 115.6, "LC-ωPBE-D3(BJ)": 133.0, "ωB97M-V in C-PCM": 132.9}, {"member": "Si(GeH₃)₃–GeH₃", "ωB97M-V": 136.5, "PBE0-D3(BJ)": 144.9, "r²SCAN-D4": 140.2, "LC-ωPBE-D3(BJ)": 155.2, "ωB97M-V in C-PCM": 164.9}], "agreement": {"margin": 4.0, "all methods": {"on_each_member's_sign": {"agree": 4, "disagree": 0}, "on_each_pair's_order": {"agree": 5, "disagree": 0, "too_close_to_tell": 1}}, "PBE0-D3(BJ) against ωB97M-V": {"on_each_member's_sign": {"agree": 4, "disagree": 0}, "on_each_pair's_order": {"agree": 6, "disagree": 0}, "mean_difference": -0.1, "mean_absolute_difference_as_percent_of_the_mean_size": 3.8, "mean_absolute_difference_in_changes_between_members_as_percent_of_their_mean_size": 53.9}, "r²SCAN-D4 against ωB97M-V": {"on_each_member's_sign": {"agree": 4, "disagree": 0}, "on_each_pair's_order": {"agree": 6, "disagree": 0}, "mean_difference": -4.6, "mean_absolute_difference_as_percent_of_the_mean_size": 5.4, "mean_absolute_difference_in_changes_between_members_as_percent_of_their_mean_size": 52.8}, "LC-ωPBE-D3(BJ) against ωB97M-V": {"on_each_member's_sign": {"agree": 4, "disagree": 0}, "on_each_pair's_order": {"agree": 6, "disagree": 0}, "mean_difference": 13.4, "mean_absolute_difference_as_percent_of_the_mean_size": 11.2, "mean_absolute_difference_in_changes_between_members_as_percent_of_their_mean_size": 30.7}, "ωB97M-V in C-PCM against ωB97M-V": {"on_each_member's_sign": {"agree": 4, "disagree": 0}, "on_each_pair's_order": {"agree": 5, "disagree": 0, "too_close_to_tell": 1}, "mean_difference": 16.4, "mean_absolute_difference_as_percent_of_the_mean_size": 13.7, "mean_absolute_difference_in_changes_between_members_as_percent_of_their_mean_size": 66.3}, "CCSD(T) against ωB97M-V": {"on_each_member's_sign": {"agree": 2, "disagree": 0}, "on_each_pair's_order": {"agree": 1, "disagree": 0}, "mean_difference": 14.6, "mean_absolute_difference_as_percent_of_the_mean_size": 13.1, "mean_absolute_difference_in_changes_between_members_as_percent_of_their_mean_size": 32.4}}}, {"quantity": "the free energy of the whole reaction with the neutral reagent, between separate molecules with no explicit water at 25 °C, in kJ/mol", "methods_and_checks": ["Each cluster is a free molecule, whose name gives the bond that breaks after a dash, or as atoms 1 and 2 of its SMILES, and one step's rate isn't a film's etch rate. The functionals' values are def2-TZVPD single points by PySCF 2.15.1, in SMD water unless another continuum is named, on B3LYP-D4's structures, which a learned potential proposed, and with B3LYP-D4's vibrations. Any CCSD(T) is Psi4 1.11's DLPNO, with MP2's correction to the basis limit and ωB97M-V's solvation. The separate reactants are the cluster alone, and the etchant with its waters, each at 1 mol/L but for water, which is pure.", "Against eight measured equilibria, ωB97M-V's net reactions are 28 kJ/mol (109%) too favourable for the four in which HF replaces a borate's OH, and 6 (47%) off on average for the rest."], "members": [{"member": "SiH₃–GeH₃", "ωB97M-V": -68.0, "PBE0-D3(BJ)": -51.5, "r²SCAN-D4": -63.0, "LC-ωPBE-D3(BJ)": -59.4, "CCSD(T)": -63.8, "ωB97M-V in C-PCM": -72.0}, {"member": "SiH₂(GeH₃)–GeH₃", "ωB97M-V": -59.7, "PBE0-D3(BJ)": -43.1, "r²SCAN-D4": -55.2, "LC-ωPBE-D3(BJ)": -50.8, "CCSD(T)": -54.7, "ωB97M-V in C-PCM": -63.8}, {"member": "SiH(GeH₃)₂–GeH₃", "ωB97M-V": -49.6, "PBE0-D3(BJ)": -32.9, "r²SCAN-D4": -45.8, "LC-ωPBE-D3(BJ)": -39.9, "CCSD(T)": -44.1, "ωB97M-V in C-PCM": -53.7}, {"member": "Si(GeH₃)₃–GeH₃", "ωB97M-V": -40.4, "PBE0-D3(BJ)": -23.0, "r²SCAN-D4": -36.6, "LC-ωPBE-D3(BJ)": -29.8, "CCSD(T)": -34.1, "ωB97M-V in C-PCM": -44.6}], "agreement": {"margin": 4.0, "all methods": {"on_each_member's_sign": {"agree": 4, "disagree": 0}, "on_each_pair's_order": {"agree": 6, "disagree": 0}}, "PBE0-D3(BJ) against ωB97M-V": {"on_each_member's_sign": {"agree": 4, "disagree": 0}, "on_each_pair's_order": {"agree": 6, "disagree": 0}, "mean_difference": 16.8, "mean_absolute_difference_as_percent_of_the_mean_size": 30.9, "mean_absolute_difference_in_changes_between_members_as_percent_of_their_mean_size": 3.0}, "r²SCAN-D4 against ωB97M-V": {"on_each_member's_sign": {"agree": 4, "disagree": 0}, "on_each_pair's_order": {"agree": 6, "disagree": 0}, "mean_difference": 4.28, "mean_absolute_difference_as_percent_of_the_mean_size": 7.9, "mean_absolute_difference_in_changes_between_members_as_percent_of_their_mean_size": 4.6}, "LC-ωPBE-D3(BJ) against ωB97M-V": {"on_each_member's_sign": {"agree": 4, "disagree": 0}, "on_each_pair's_order": {"agree": 6, "disagree": 0}, "mean_difference": 9.45, "mean_absolute_difference_as_percent_of_the_mean_size": 17.4, "mean_absolute_difference_in_changes_between_members_as_percent_of_their_mean_size": 7.3}, "CCSD(T) against ωB97M-V": {"on_each_member's_sign": {"agree": 4, "disagree": 0}, "on_each_pair's_order": {"agree": 6, "disagree": 0}, "mean_difference": 5.25, "mean_absolute_difference_as_percent_of_the_mean_size": 9.6, "mean_absolute_difference_in_changes_between_members_as_percent_of_their_mean_size": 7.3}, "ωB97M-V in C-PCM against ωB97M-V": {"on_each_member's_sign": {"agree": 4, "disagree": 0}, "on_each_pair's_order": {"agree": 6, "disagree": 0}, "mean_difference": -4.1, "mean_absolute_difference_as_percent_of_the_mean_size": 7.5, "mean_absolute_difference_in_changes_between_members_as_percent_of_their_mean_size": 0.6}}}]}